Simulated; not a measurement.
{"property": "formation energy and charge levels of a defect in a 2D semiconductor or insulator", "host": "monolayer PtS₂ (1T)", "formula": "PtS2", "defect": "the atoms of CN on a site of S", "symbol": "CN_S", "series": ["Groups on a site of S, in monolayer PtS₂, with what is put in changing", "Monolayers with CN on the site of an anion, with the host changing"], "method": "Plane-wave PAW DFT in our DFT code, on a free-standing monolayer that repeats only in its plane, with no symmetry and no vibrations. r²SCAN+rVV10 made 81 rough relaxations in a cell of 36 sites at one k-point, from different sites, remade bonds, random moves and net spins, and from the lowest neutral shapes among 120 relaxations in a learned potential. The search had no starts from the learned potential PET-MAD. In 3,051 other cases its starts gave a neutral form over 0.1 eV (4% of a typical gap) below the other first starts' in 1.0%, and such a form of another defect in 2.4%. That test covered only neutral states. r²SCAN+rVV10 relaxed the lowest few at each charge in the main cell of 75 sites at Γ, and HSE06, which has no dispersion here, relaxed the lowest few of those, and each charge's shape at the next. r²SCAN+rVV10 also tried HSE06's lowest. rev-vdW-DF2 relaxed only r²SCAN+rVV10's lowest, or failing that HSE06's. Each of these three functionals has its own lattice, which is held. Forces were brought under 0.025 eV/Å. The charges from −2 to +2 were tried. The screened hybrid is a single point on HSE06's structure. It is r²SCAN with a share of exact exchange that follows the sheet's calculated screening, from 7% at short range to 100% at long range. Spin–orbit coupling is only in the values that name it, which are single points with any moment along the normal. Each listed charge's lowest state in the main cell was tested by our DFT code's search for lower electronic states. A charged cell is corrected to a lone defect by our own form of the dielectric-slab correction (after Komsa and others, Phys. Rev. X 4, 031044), with r²SCAN+rVV10's static polarisabilities and the far atoms' potentials.", "lab_check_and_known_error": "This kind missed its lab check for levels, sites and ionisation energies, and passed it for the type of doping. The levels were measured by tunnelling in Mo and W dichalcogenides on substrates, while these sheets are free, and are themselves uncertain by 0.1 to 0.35 eV. With spin–orbit shifts added, HSE06's one-electron levels missed 21 measured depths by 0.30 eV on average (14% of the gap, against a mark of 10%), mostly by being shallower, and ordered 87% of clearly different pairs rightly. Its charge transition levels missed 12 by 0.29 eV (15%), the screened hybrid's by 0.27 (14%), and both ordered only 55% rightly. HSE06 had the measured type of doping in 24 of 26 cases, and the site, shape or spin in 10 of 14, some of them measured on thicker crystals, and two hosts' ionisation energies missed by 3% on average. Before doubtful measurements were set aside those were 25 of 29, 10 of 15 and, for three hosts, 6%. No formation energy was checked against a measurement. In r²SCAN+rVV10, and mostly in Mo and W dichalcogenides, a cell about twice as large moved formation energies and levels by 0.02 eV on average (under 1% of the mean energy or gap), though a shallow carrier's can move by 0.2. In that functional VASP repeated 49 formation energies to 0.02 eV on average (0.7% of their mean size), and 99 levels to under 0.01 eV (0.3% of the gap). In 59 cases from across this kind, a search with three times the starts found an HSE06 state that was over 0.1 eV lower (4% of a typical gap) at 10 of 195 charges, by up to 0.85 eV, though at none in a Mo or W dichalcogenide.", "definitions": "A defect counts as named while its guests stay near their sites and no other atom leaves its own by most of a bond. Other defects of the same atoms, such as swaps, weren't searched in full. Charge transition levels are thermodynamic, between the lowest shapes and spins found at each charge, and include the weakly screened energy of charging a sheet in vacuum. Of the band gaps, only the screened hybrid's and G₀W₀'s have that energy too, so a level just beyond another method's edge (a negative depth) can be inside a free sheet's gap. The screened hybrid's depths can be a few tenths of an eV too large, as its gap is mostly wider than G₀W₀'s and lacks spin–orbit coupling. A substrate or a dielectric would narrow the gap, and make donors and acceptors shallower. A carrier spreads over the cell if its mean weight on the outer half of the atoms is over 60% of that on all. A charge that is only such a carrier isn't counted, and a method that doesn't hold a charge has no value for its levels. A defect that is positive at mid-gap acts as a donor, and one that is negative as an acceptor, while a neutral one may still be a deep trap. There two charges are given where a level lies within 0.1 eV, and a neutral defect's spread carrier counts as given up. The screening length is 2π times the in-plane polarisability. One-electron levels are Kohn–Sham eigenvalues above that method's valence band, aligned by the far atoms with no charge correction. They're among the ten bands on either side of the last filled one, less those that spread over the cell. Without spin or spin–orbit coupling each holds two electrons. HSE06's solid reservoirs have r²SCAN+rVV10's cells, which are scaled to its own minimum unless they hold layers, chains or molecules. In a limit that is rich in one of the host's elements, the monolayer sets the other's, and no further compound is considered. A method in which the monolayer is unstable against its elements has no such limits. Heights count from the bent sheet, and nearest atoms are in Å from the defect's middle, with z along the normal. Moments are Hirshfeld's. A small v is a vacancy.", "notes": ["HSE06 suits metals poorly, so its formation energies that rest on metallic Pt are less sure, though the levels don't rest on that. In HSE06, r²SCAN+rVV10 and rev-vdW-DF2 that metal has a cohesion of about 4.9, 6.1 and 5.9 eV an atom.", "At the charge +2, r²SCAN+rVV10 didn't hold a further hole at the defect.", "In r²SCAN+rVV10 the level to the charge -2 lies well inside the conduction band, and isn't listed."], "host_values": {"lattice_constants_Å": {"HSE06": [3.525], "r²SCAN+rVV10": [3.524], "rev-vdW-DF2": [3.551]}, "bonds_in_HSE06_Å": {"Pt–S": [2.38]}, "band_gap_eV": {"HSE06": 2.69, "screened hybrid": 3.16, "r²SCAN+rVV10": 2.06, "rev-vdW-DF2": 1.76, "r²SCAN+rVV10 with spin–orbit coupling": 2.02, "G₀W₀ from r²SCAN, on HSE06's structure": 3.03}, "valence_band_from_the_vacuum_eV": {"HSE06": -7.02, "screened hybrid": -7.26, "r²SCAN+rVV10": -6.68, "rev-vdW-DF2": -6.56, "r²SCAN+rVV10 with spin–orbit coupling": -6.6}, "static_screening_length_in_r²SCAN+rVV10_Å": 37.1, "carriers_trapped_by_the_perfect_sheet": {"about": "In the same cells and methods, the sheet with no defect was searched for a pair of holes or of electrons that traps itself, from joined atoms and broken bonds, and in HSE06 for a single carrier, from a few distortions. A positive depth means that they are lower trapped than in the band, and a negative one that the state is metastable. No barrier to trapping was calculated, and none of this was checked against a measurement.", "states": [{"carriers": "an electron", "structure_in_HSE06": "No bond is made or broken. The largest moment is 0.37 μB, on Pt.", "transition": "(0/-1)", "below_the_conduction_band_eV": {"HSE06": -0.29, "screened hybrid": 0.0}}, {"carriers": "a hole", "structure_in_HSE06": "No bond is made or broken. The largest moment is 0.27 μB, on S.", "transition": "(+1/0)", "above_the_valence_band_eV": {"HSE06": -0.38}}]}, "formation_energy_eV_per_formula_unit": {"HSE06": -1.43, "r²SCAN+rVV10": -1.1, "rev-vdW-DF2": -0.99}}, "formation_energy_when_neutral_eV": {"from graphite, N₂ gas and α-S": {"HSE06": 3.33, "r²SCAN+rVV10": 3.16, "rev-vdW-DF2": 3.11}, "on the two limits": "They are lower bounds, since a guest's own compounds with the host's elements may form first, which can raise them by several eV.", "Pt-rich, with C from graphite and N from N₂ gas": {"HSE06": 2.61, "r²SCAN+rVV10": 2.61, "rev-vdW-DF2": 2.62}, "S-rich, with C from graphite and N from N₂ gas": {"HSE06": 3.33, "r²SCAN+rVV10": 3.16, "rev-vdW-DF2": 3.11}}, "charge_with_the_Fermi_level_at_mid_gap": {"HSE06": "0", "screened hybrid": "0", "r²SCAN+rVV10": "0", "rev-vdW-DF2": "0"}, "charges_stable_within_the_gap": {"HSE06": [1, 0, -1], "screened hybrid": [1, 0, -1]}, "charge_transition_levels": [{"transition": "(+1/0)", "from_the_vacuum_eV": {"HSE06": -5.95, "screened hybrid": -5.95, "r²SCAN+rVV10": -5.9, "rev-vdW-DF2": -5.9, "r²SCAN+rVV10 with spin–orbit coupling": -5.89}, "above_the_valence_band_eV": {"HSE06": 1.07, "screened hybrid": 1.31, "r²SCAN+rVV10": 0.78, "rev-vdW-DF2": 0.66, "r²SCAN+rVV10 with spin–orbit coupling": 0.71}, "below_the_conduction_band_eV": {"HSE06": 1.62, "screened hybrid": 1.85, "r²SCAN+rVV10": 1.28, "rev-vdW-DF2": 1.1, "r²SCAN+rVV10 with spin–orbit coupling": 1.3}}, {"transition": "(0/-1)", "from_the_vacuum_eV": {"HSE06": -4.71, "screened hybrid": -4.84, "r²SCAN+rVV10": -4.93, "rev-vdW-DF2": -5.07, "r²SCAN+rVV10 with spin–orbit coupling": -4.92}, "above_the_valence_band_eV": {"HSE06": 2.31, "screened hybrid": 2.43, "r²SCAN+rVV10": 1.75, "rev-vdW-DF2": 1.49, "r²SCAN+rVV10 with spin–orbit coupling": 1.68}, "below_the_conduction_band_eV": {"HSE06": 0.38, "screened hybrid": 0.73, "r²SCAN+rVV10": 0.31, "rev-vdW-DF2": 0.27, "r²SCAN+rVV10 with spin–orbit coupling": 0.34}}], "agreement_of_the_methods": "HSE06, r²SCAN+rVV10 and rev-vdW-DF2 agree on the sign of the formation energy from the elements, and span 0.22 eV, or 7% of the largest. HSE06, screened hybrid, r²SCAN+rVV10 and rev-vdW-DF2 agree on its charge at mid-gap. From the vacuum, the 4 functionals' (+1/0) levels span 0.05 eV, or 2% of HSE06's gap. From the vacuum, the 4 functionals' (0/-1) levels span 0.36 eV, or 13% of HSE06's gap.", "states": [{"charge": 1, "method": "HSE06", "net_spin_μB": 0, "structure": "One C lies 0.11 Å inwards and 0.48 Å sideways from a site of S, with 1 N at 1.18 Å and 1 Pt at 1.95 Å. From it, that site's other neighbours are 2 Pt at 2.59 Å. One N lies 0.37 Å outwards and 0.60 Å sideways from a site of S, with 1 C at 1.18 Å and 2 Pt at 2.41 Å.", "Bader_charges_e": ["C +0.90", "N -1.30"], "one_electron_levels_in_the_gap_eV": {"HSE06": ["2.17: empty, 50% on S, 41% on Pt, 5% on C", "2.43: empty, 52% on S, 41% on Pt, 5% on C"], "r²SCAN+rVV10 with spin–orbit coupling": ["1.43 (×2): empty", "1.67 (×2): empty"]}, "charge_correction_eV": 0.79, "nearest_atoms": ["C -0.46 0.27 1.19", "N 0.46 -0.27 1.67", "Pt -1.87 1.08 0.09", "Pt -0.02 -2.04 0.11", "Pt 1.76 1.04 0.11", "S -0.04 2.05 -1.13", "S -1.79 -0.99 -1.13", "S 1.75 -3.07 1.29", "S 3.53 0.02 1.29", "S 1.73 -1.00 -1.14", "S -1.86 3.13 1.28", "S -3.65 0.05 1.28", "S 1.72 3.09 1.31", "S -1.81 -3.03 1.31"]}, {"charge": 0, "method": "HSE06", "net_spin_μB": 1, "structure": "One C lies 0.55 Å sideways from a site of S, with 1 N at 1.17 Å and 2 Pt at 1.97 and 2.53 Å. From it, that site's other neighbours are 1 Pt at 2.87 Å. One N lies 0.69 Å outwards and 0.64 Å sideways from a site of S, with 1 C at 1.17 Å and 1 Pt at 2.32 Å.", "largest_moments_μB": ["Pt 0.42", "S 0.37"], "Bader_charges_e": ["C +0.88", "N -1.29"], "one_electron_levels_in_the_gap_eV": {"HSE06": ["0.03: up, filled, 74% on S, 26% on Pt", "0.82: up, filled, 58% on S, 38% on Pt", "2.56: up, empty, 52% on S, 41% on Pt", "0.05: down, filled, 73% on S, 27% on Pt", "2.39: down, empty, 51% on S, 43% on Pt", "2.61: down, empty, 53% on S, 42% on Pt"], "r²SCAN+rVV10 with spin–orbit coupling": ["0.10 (×2): filled", "0.85: filled", "1.67: empty", "1.83: empty", "1.88: empty"]}, "nearest_atoms": ["C -0.32 0.36 1.35", "N 0.32 -0.36 2.01", "Pt -1.58 1.29 0.16", "Pt 0.22 -1.83 0.22", "Pt 2.03 1.31 -0.02", "S -1.52 -0.77 -1.04", "S 1.92 -0.78 -1.08", "S -3.38 0.27 1.34", "S 0.19 2.26 -1.13", "S 2.04 -2.84 1.33", "S -1.59 -2.85 1.38", "S -1.55 3.38 1.29", "S 3.77 0.32 1.21", "S 2.03 3.33 1.19"], "next_states_found": [{"higher_by_eV": {"HSE06": 0.15}, "net_spin_μB": 1, "structure": "One C lies 0.26 Å inwards and 0.25 Å sideways from a site of S, with 1 N at 1.21 Å and 3 Pt at 2.13 (×2) and 2.52 Å. One N lies 0.53 Å outwards and 0.65 Å sideways from a site of S, with 1 C at 1.21 Å and 1 Pt at 2.22 Å."}]}, {"charge": -1, "method": "HSE06", "net_spin_μB": 0, "structure": "One C lies 0.27 Å inwards and 0.21 Å sideways from a site of S, with 1 N at 1.21 Å and 3 Pt at 2.12 (×2) and 2.48 Å. One N lies 0.52 Å outwards and 0.69 Å sideways from a site of S, with 1 C at 1.21 Å and 1 Pt at 2.18 Å.", "Bader_charges_e": ["C +0.77", "N -1.29"], "one_electron_levels_in_the_gap_eV": {"HSE06": ["0.07: filled, 78% on S, 22% on Pt", "1.46: filled, 45% on S, 29% on Pt, 21% on N, 5% on C"], "r²SCAN+rVV10 with spin–orbit coupling": ["0.10 (×2): filled", "1.23 (×2): filled"]}, "charge_correction_eV": 0.82, "nearest_atoms": ["C -0.39 -0.23 0.96", "N 0.39 0.23 1.76", "Pt -0.26 -2.09 -0.04", "Pt -1.95 0.82 -0.04", "Pt 1.63 0.94 0.11", "S -2.01 -1.16 -1.32", "S 1.56 -1.06 -1.16", "S -0.14 1.88 -1.16", "S 3.39 -0.12 1.29", "S 1.59 2.99 1.29", "S -2.00 -3.17 1.15", "S -3.74 -0.15 1.15", "S 1.49 -3.14 1.21", "S -1.97 2.86 1.21"], "next_states_found": [{"higher_by_eV": {"HSE06": 0.02}, "net_spin_μB": 0, "structure": "One C lies 0.06 Å outwards and 0.56 Å sideways from a site of S, with 1 N at 1.17 Å and 2 Pt at 1.97 and 2.51 Å. From it, that site's other neighbours are 1 Pt at 2.85 Å. One N lies 0.76 Å outwards and 0.70 Å sideways from a site of S, with 1 C at 1.17 Å and 1 Pt at 2.32 Å. Of the host's atoms, these have drawn apart: Pt–S from 2.38 to 2.96 Å. The sheet bends by 0.2 Å across the cell."}]}], "lowest_neutral_shapes_of_the_search": [{"method": "r²SCAN+rVV10, roughly, in the small cell", "above_the_lowest_eV": 0.0, "net_spin_μB": 1, "structure": "One C lies 0.54 Å sideways from a site of S, with 1 N at 1.18 Å and 1 Pt at 1.97 Å. From it, that site's other neighbours are 2 Pt at 2.55 and 2.83 Å. One N lies 0.67 Å outwards and 0.64 Å sideways from a site of S, with 1 C at 1.18 Å and 1 Pt at 2.33 Å."}, {"method": "r²SCAN+rVV10, roughly, in the small cell", "above_the_lowest_eV": 0.01, "net_spin_μB": 1, "structure": "One C lies 0.27 Å inwards and 0.25 Å sideways from a site of S, with 1 N at 1.21 Å and 3 Pt at 2.13 (×2) and 2.53 Å. One N lies 0.52 Å outwards and 0.65 Å sideways from a site of S, with 1 C at 1.21 Å and 1 Pt at 2.22 Å."}, {"method": "r²SCAN+rVV10, roughly, in the small cell", "above_the_lowest_eV": 0.84, "net_spin_μB": 1, "structure": "One C lies 0.76 Å outwards and 0.59 Å sideways from a site of S, with 1 N at 1.18 Å and 1 Pt at 2.44 Å. From it, that site's other neighbours are 2 Pt at 3.08 and 3.22 Å. One N lies 0.06 Å outwards and 0.52 Å sideways from a site of S, with 1 C at 1.18 Å and 1 Pt at 2.04 Å."}], "run_times": ["r²SCAN+rVV10 single point in our DFT code (36 atoms): 13 s on 4 vCPUs (AMD EPYC).", "r²SCAN+rVV10 rough relaxations of the search, up to eight in turn, in our DFT code, 16 runs (37 atoms): 64 to 1,051 s each on 4 vCPUs (AMD EPYC 9755).", "relaxations with a learned potential, and not DFT (37 atoms): 3 s on one shared H100.", "r²SCAN+rVV10 single point in our DFT code, 5 runs (75 to 76 atoms): 23 to 105 s each on 16 vCPUs (AMD EPYC, AMD EPYC 9755).", "r²SCAN+rVV10 relaxation in our DFT code, 8 runs (76 atoms): 82 to 244 s each on 16 vCPUs (AMD EPYC 9755).", "HSE06 single point in our DFT code (75 atoms): 15 s on one H200.", "HSE06 relaxation in our DFT code, 7 runs (76 atoms): 12 to 23 s each on one H100.", "HSE06 search for a lower electronic state in our DFT code, 4 runs (76 atoms): 28 to 35 s each on one H100.", "r²SCAN+rVV10 search for a lower electronic state in our DFT code, 4 runs (76 atoms): 233 to 303 s each on 16 vCPUs (AMD EPYC 9755).", "screened hybrid single point in our DFT code (75 atoms): 20 s on one H200.", "screened hybrid single point with a search for a lower electronic state in our DFT code, 3 runs (76 atoms): 29 to 55 s each on one H100.", "rev-vdW-DF2 single point in our DFT code (75 atoms): 38 s on 16 vCPUs (AMD EPYC).", "rev-vdW-DF2 relaxation with a search for a lower electronic state in our DFT code, 3 runs (76 atoms): 89 to 250 s each on 16 vCPUs (AMD EPYC 9755).", "r²SCAN+rVV10 spin–orbit single point in our DFT code (75 atoms): 12 s on one H200.", "r²SCAN+rVV10 spin–orbit single point with a search for a lower electronic state in our DFT code, 3 runs (76 atoms): 15 to 20 s each on one H100."]}